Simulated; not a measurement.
{"formula": "NaPuSn2Br8", "space_group": "P-1", "property": "effective masses", "method": {"name": "r²SCAN+rVV10 without spin–orbit coupling or phonons, as the bare bands' conductivity masses, averaged over each edge's carriers at 300 K", "program": "The DFT code and BoltzTraP2 26.3.1"}, "notes": ["A carrier's mass is the harmonic mean over directions.", "The distance to the next band is the least at one k-point, among the states within 0.1 eV of the edge.", "A density-of-states mass is that of one band with both spins which would hold as many carriers.", "The moments are held in their order, which a real crystal may have lost at 300 K. Another order, even of nearly the same energy, can halve or double a heavy mass.", "Values are capped at 50 mₑ. A heavier mass is only rough, and the interpolation's noise can make it far too light.", "In reality an actinide's 5f bands are much changed by spin–orbit coupling and by correlation, which are left out, so the figures for any edge that is made of them are only a rough guide.", "Coordinates of k are in the reciprocal axes of the conventional cell.", "The remaining notes are on the crystal's structure and ground state.", "A partly filled 5f shell has several states in r²SCAN, and a calculation can end in one that is up to 0.1 eV per atom above the lowest, with another gap and another ranking of the magnetic orders.", "r²SCAN puts the filled 5f levels of plutonium too high and the empty ones too low, so the real gap may be much wider than r²SCAN's, as it was by 1.5 to 2 eV in our tests of three dioxides.", "With spin–orbit coupling a gap in r²SCAN+rVV10 is usually too narrow, so it needn't be nearer the real one than the gap without.", "r²SCAN+rVV10 can choose the wrong magnetic order, or give one to a crystal that really has none."], "caution": "Some of these results are doubtful; see the notes after them.", "values": {"electron_mass_mₑ": 11, "electron_masses_by_direction_mₑ": {"along [1−10]": 4.1, "at 3° from [110]": 45, "along c": "over 50"}, "electron_density_of_states_mass_mₑ": 8.1, "effective_density_of_conduction_states_at_300_K_per_cm3": 5.7e+20, "conduction_bottom_at": "zone-boundary point k = (0.5, 0.5, 0.5)", "distance_to_the_next_conduction_band_of_its_spin_eV": 0.01, "distance_to_the_conduction_bottom_of_the_other_spin_eV": 1.48, "hole_mass_mₑ": "over 50", "hole_masses_by_direction_mₑ": {"at 10° from [110]": "over 50", "at 17° from [1−10]": "over 50", "at 13° from the normal to the ab plane": "over 50"}, "hole_density_of_states_mass_mₑ": 19, "effective_density_of_valence_states_at_300_K_per_cm3": 2.1e+21, "valence_top_at": "zone-boundary point k = (0, 0, 0.5)", "distance_to_the_next_valence_band_of_its_spin_eV": 0.08, "distance_to_the_valence_top_of_the_other_spin_eV": 0.49}, "structure": {"cell": {"a": 6.57, "b": 7.041, "c": 8.74, "alpha": 89.37, "beta": 90.23, "gamma": 89.13}, "sites": [["Na", "1a", 0, 0, 0], ["Pu", "1b", 0, 0, 0.5], ["Sn", "2i", 0.5088, 0.4968, 0.2401], ["Br", "2i", 0.2352, 0.8372, 0.2537], ["Br", "2i", 0.2584, 0.87, 0.7483], ["Br", "2i", 0.234, 0.3383, 0.4791], ["Br", "2i", 0.2549, 0.349, 0.017]], "relaxed_in": "r²SCAN+rVV10", "starting_structure": "a calculated one from the Alexandria database"}, "ground_state": {"method": "r²SCAN+rVV10", "program": "dft", "energy_above_hull_meV_per_atom": 47, "magnetic_order": "ferromagnetic", "kind_of_order_is_decided_in_this_method": false}, "notes_on_the_results": {"notes": ["Electrons, whose edge lies at the zone-boundary point k = (0.5, 0.5, 0.5): 4.08 mₑ along [1−10], 44.9 at 3° from [110] and 93 along c, with a harmonic mean of 10.8. Their density-of-states mass, that of one band with both spins which would hold as many carriers as all their valleys do, is 8.06 mₑ. At the edge's own wavevector, the next band of its spin lies 0.10 eV higher. Among the states within 0.1 eV of the edge, that vertical distance falls to about 0.01 eV. The other spin's edge lies about 1.48 eV higher.", "The valence band comes within 0.02 eV of its top at the zone-boundary point k = (0.5, 0.5, 0.5) too.", "Holes, whose edge lies at the zone-boundary point k = (0, 0, 0.5): 710 mₑ at 10° from [110], 940 at 17° from [1−10] and 3400 at 13° from the normal to the ab plane, with a harmonic mean of 1100. Their band comes within 0.02 eV of that edge at the zone-boundary point k = (0.5, 0.5, 0.5), where the gap counts as direct. Their density-of-states mass, that of one band with both spins which would hold as many carriers as all their valleys do, is 19.3 mₑ. At the edge's own wavevector, the next band of its spin lies 0.09 eV lower. Among the states within 0.1 eV of the edge, that vertical distance falls to about 0.08 eV. The other spin's edge lies about 0.49 eV lower.", "HSE06 puts the valence top at zone-boundary point k = (0.5, 0, −0.5), so the holes' masses may differ from these.", "The gap of these bands, 1.04 eV, is well under HSE06's, 2.74, so their edges may be other states than the real ones, or have other shapes.", "The remaining notes are on the crystal's structure and ground state.", "The ground state's moments on plutonium are the spins alone, without the orbital moments that spin–orbit coupling brings. The real moments on plutonium, and their order, may be quite different, or they may vanish.", "The magnetic order is undecided, since the lowest states are too close to rank with confidence."], "on_the_method": {"known_error": "We have no test on magnets or on bands as narrow as its electrons' and holes', whose masses depend strongly on the functional, and whose real carriers often hop as small polarons."}}, "run_times": {"this_property": ["r²SCAN+rVV10 single point with band energies, 4 runs (12 atoms, 96 k-points, spin-polarised): from 3.0 min (bands at 71 k-points) to 3.4 min (bands at 307 k-points) on 16 vCPUs (Intel Xeon), summing to 13 min.", "BoltzTraP2, band interpolation and Boltzmann transport (12 atoms, 7 bands, 338 irreducible k-points): 3 s on 4 vCPUs (Intel Xeon).", "Together these used 3.4 vCPU-hours."]}}